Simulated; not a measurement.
{"formula": "CaRh2Ge2", "space_group": "I4/mmm", "property": "surface energy and work function", "of": {"face": "(1 0 1)", "terminations": ["Ca, with Rh at 0.96 Å beneath it as cut", "Rh, with Ge at 0.48 Å beneath it as cut"]}, "method": {"name": "r²SCAN on a slab", "program": "dft", "known_error": "In our r²SCAN tests, work functions were 0.2 eV too low on average and up to 0.7 (37 faces of 16 crystals), and five elements' mean surface energies within 21% of measurement; compounds' are untested."}, "notes": ["The surface stress is rough: in our test on one face of a metal, it went from 0.8 to 1.9 N/m with the mesh and the thickness.", "The cut breaks 17.2 Ca–Ge (3.21 Å), 17.2 Ca–Rh (3.33 Å), 8.6 Rh–Ge (2.44 Å) and 8.6 Rh–Rh (2.93 Å) bonds per nm², for the two new faces together.", "The slab's two sides differ, so its energy and stress are their means, and any pair of numbers is in the order of the terminations.", "The slab is bare and stoichiometric. A learned potential (PET-OMat) chose its cut and starting positions, from which r²SCAN relaxed it, with its middle held. A reconstruction may have been missed, and no other thickness was tried."], "structure": {"cell": {"a": 4.143, "c": 10.41}, "sites": [["Ca", "2a", 0, 0, 0], ["Rh", "4d", 0, 0.5, 0.25], ["Ge", "4e", 0, 0, 0.3733]], "relaxed_in": "r²SCAN", "starting_structure": "a calculated one from the Materials Project", "slab": {"atoms": 20, "thickness_A": 15.4, "surface_cell": {"a": 4.14, "b": 5.97, "gamma": 110.3}}}, "values": {"mean_surface_energy_J_per_m2": 1.58, "work_function_eV": [2.64, 4.87], "mean_tensile_surface_stress_averaged_over_directions_N_per_m": 0.6, "outer_atoms_move_out_from_slab_middle_A": [{"Ca": -0.22}, {"Rh": -0.26}]}, "ground_state": {"method": "r²SCAN", "program": "dft", "energy_above_hull_meV_per_atom": 0, "magnetic_order": "none"}, "notes_on_the_results": {"notes": ["Another cut of this face gives 1.55 J/m²."]}, "run_times": {"this_property": ["The learned potential PET-OMat, first guess at the structure, which DFT may not use (5 atoms): 8 s on 4 vCPUs (AMD EPYC).", "The learned potential PET-OMat, screening and relaxations of candidate slabs, 3 runs (at most 112 atoms): from 32 s (1 face) to 2.5 min (13 faces) on 16 vCPUs (AMD EPYC), summing to 3.6 min.", "r²SCAN relaxation in a fixed cell, 5 runs (cell with vacuum): from 15 s (15 atoms, 81 k-points, 4 steps) to 64 s (30 atoms, 45 k-points, 5 steps) on 16 vCPUs (AMD EPYC), summing to 3.9 min.", "r²SCAN single point, 4 runs: from 43 s (5 atoms, 2,548 k-points) to 72 s (5 atoms, 2,450 k-points) on 4 vCPUs (AMD EPYC), summing to 3.7 min.", "r²SCAN single point, 6 runs: from 17 s (10 atoms, 1,190 k-points) to 91 s (30 atoms, 98 k-points, cell with vacuum) on 16 vCPUs (AMD EPYC), summing to 4.9 min.", "Together these used 3.6 vCPU-hours.", "These runs were for 5 cuts of its faces together."]}}